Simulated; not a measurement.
{"formula": "CaHAsO4·2H2O", "space_group": "Cc", "property": "effective masses", "method": {"name": "r²SCAN+rVV10 without spin–orbit coupling or phonons, as the bare bands' conductivity masses, averaged over each edge's carriers at 300 K", "program": "The DFT code and BoltzTraP2 26.3.1", "known_error": "We have no test on bands as narrow as its holes', whose masses depend strongly on the functional, and whose real carriers often hop as small polarons, while in our tests the electrons' masses of 12 semiconductors were 8% off HSE06's."}, "notes": ["A carrier's mass is the harmonic mean over directions.", "The distance to the next band is the least at one k-point, among the states within 0.1 eV of the edge.", "Values are capped at 50 mₑ. A heavier mass is only rough, and the interpolation's noise can make it far too light.", "Coordinates of k are in the reciprocal axes of the conventional cell.", "The remaining notes are on the crystal's structure and ground state.", "The gap in r²SCAN+rVV10 is typically 20 to 30% too narrow, by our tests."], "caution": "The crystal's structure or ground state is in some doubt; see the notes after the results.", "structure": {"cell": {"a": 6.506, "b": 15.32, "c": 5.922, "beta": 121.09}, "sites": [["Ca", "4a", 0, 0.1714, 0], ["H", "4a", 0.0929, 0.4337, 0.1073], ["H", "4a", 0.2487, 0.0095, 0.3468], ["H", "4a", 0.2353, 0.085, 0.5176], ["H", "4a", 0.2625, 0.4899, 0.7695], ["H", "4a", 0.2982, 0.3344, 0.9051], ["As", "4a", 0.4806, 0.1753, 0.9844], ["O", "4a", 0.0878, 0.2792, 0.3113], ["O", "4a", 0.2363, 0.374, 0.7485], ["O", "4a", 0.2505, 0.0737, 0.3628], ["O", "4a", 0.2514, 0.4466, 0.2585], ["O", "4a", 0.2633, 0.1012, 0.8289], ["O", "4a", 0.374, 0.2494, 0.109]], "relaxed_in": "r²SCAN+rVV10", "starting_structure": "a measured one from the Crystallography Open Database"}, "values": {"electron_mass_mₑ": 0.53, "electron_masses_by_direction_mₑ": {"at 8° from a": 0.52, "at 8° from the normal to the ab plane": 0.53, "along b": 0.55}, "electron_mass_within_layers_mₑ": 0.53, "electron_density_of_states_mass_mₑ": 0.52, "effective_density_of_conduction_states_at_300_K_per_cm3": 9.5e+18, "conduction_bottom_at": "Γ", "distance_to_the_next_conduction_band_eV": 1.67, "hole_mass_mₑ": 11, "hole_masses_by_direction_mₑ": {"at 13° from the normal to the ab plane": 5.2, "at 13° from a": 14, "along b": "over 50"}, "hole_mass_within_layers_mₑ": 7.5, "hole_density_of_states_mass_mₑ": 14, "effective_density_of_valence_states_at_300_K_per_cm3": 1.4e+21, "valence_top_at": "near k = (0.16, 1, −0.11)", "distance_to_the_next_valence_band_eV": 0.01}, "ground_state": {"method": "r²SCAN+rVV10", "program": "dft", "energy_above_hull_meV_per_atom": 1, "magnetic_order": "none"}, "notes_on_the_results": {"notes": ["The valence band comes within 0.02 eV of its top at Γ too.", "Holes, whose edge lies at a point near k = (0.16, 1, −0.11): 5.17 mₑ at 13° from the normal to the ab plane, 13.8 at 13° from a and 450 along b, with a harmonic mean of 11.2. Within the layers the mass runs from 5.17 mₑ at 13° from the normal to the ab plane to 13.8 at 13° from a, with a harmonic mean of 7.52. Their band comes within 0.02 eV of that edge at Γ, where the gap counts as direct. Their density-of-states mass, with all bands and valleys, is 14.3 mₑ. At the edge's own wavevector, the next band lies 0.15 eV lower. Among the states within 0.1 eV of the edge, that vertical distance falls to about 0.01 eV.", "The remaining notes are on the crystal's structure and ground state.", "Learned potentials relaxed some other structures of this formula and put them higher, and DFT didn't calculate them, so one may still be lower."]}, "run_times": {"this_property": ["r²SCAN+rVV10 single point with band energies, 5 runs (26 atoms, 40 k-points): from 12 s (bands at 72 k-points) to 40 s (bands at 320 k-points) on 16 vCPUs (AMD EPYC), summing to 2.2 min.", "r²SCAN+rVV10 single point with band energies (26 atoms, 40 k-points, bands at 1 k-point): 24 s on 4 vCPUs (Intel Xeon).", "BoltzTraP2, band interpolation and Boltzmann transport (26 atoms, 7 bands, 424 irreducible k-points): 5 s on 4 vCPUs (AMD EPYC).", "Together these used 37 vCPU-minutes."]}}